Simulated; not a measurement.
{"formula": "In7Se10", "space_group": "R32", "property": "relaxed structure and formation energy", "method": {"name": "r²SCAN+rVV10", "program": "dft", "known_error": "On compounds with a large volume per atom in our tests, it missed measured formation enthalpies by 0.06 eV per atom and volumes by 1.7% on average. Its competing phases and elements may have used any of our builds. Put on one zero, their energies agreed within 0.13 meV per atom in nine of ten, but about one magnetic run in fifty ended in another state."}, "notes": ["A learned potential took the relaxation's first steps, and DFT finished it. No distortion of lower symmetry was looked for, except any that an order of spins or orbitals brings, so the crystal may be unstable against one.", "The hull is built from a list of measured and predicted phases of these elements, in the same method. Most of those were relaxed by a learned potential and then loosely by DFT, which in a few left the potential's cell as it was.", "A label such as In1 counts that element's sites, in the structure's order.", "The formation energy is relative to fcc In and trigonal Se.", "Our list of phases has no other structure of this formula, so none was compared.", "The gap in r²SCAN+rVV10 is typically 20 to 30% too narrow, by our tests."], "structure": {"cell": {"a": 13.913, "c": 17.938}, "sites": [["In", "6c", 0, 0, 0.0766], ["In", "18f", -0.0008, 0.5753, 0.7485], ["In", "18f", 0.0881, 0.8915, 0.2708], ["Se", "6c", 0, 0, 0.3336], ["Se", "9d", 0.3984, 0, 0], ["Se", "9e", 0.8357, 0, 0.5], ["Se", "18f", 0.031, 0.5689, 0.3966], ["Se", "18f", 0.0448, 0.1936, 0.132]], "relaxed_in": "r²SCAN+rVV10", "before_relaxation": {"source": "a guess, made by putting other elements into another crystal's structure, and relaxing or resizing it with learned potentials", "space_group": "R32", "cell": {"a": 14.253, "c": 18.056}, "sites": [["In", "6c", 0, 0, 0.0765], ["In", "18f", 0.0077, 0.5842, 0.7499], ["In", "18f", 0.0801, 0.8858, 0.2739], ["Se", "6c", 0, 0, 0.3339], ["Se", "9d", 0.4095, 0, 0], ["Se", "9e", 0.824, 0, 0.5], ["Se", "18f", 0.0292, 0.5651, 0.3927], ["Se", "18f", 0.0512, 0.1898, 0.1349]]}}, "values": {"formation_energy_eV_per_atom": -0.662, "energy_above_hull_meV_per_atom": 10, "cohesive_energy_eV_per_atom": 3.34, "band_gap_eV": 1.48, "gap_is_direct": false, "least_direct_gap_eV": 1.51, "density_g_per_cm3": 5.28, "volume_Å3_per_atom": 29.48, "magnetic_order": "none", "dimensions_of_bonding": 3, "is_polar": false, "nearest_neighbours_Å": {"In–Se": 2.53}, "neighbours": {"In1": "3 Se at 2.64 Å and 1 In at 2.75 Å [InSe₃, with angles of 107°]", "In2 and In3": "4 Se at 2.53 to 2.68 Å [InSe₄ tetrahedron, angles 92 to 126°]", "Se1 and Se5": "3 In at 2.61 to 2.64 Å", "Se2 and Se3": "2 In at 2.53 to 2.54 Å (95 to 104° apart)", "Se4": "3 In (1 at 2.64, 1 at 2.65 and 1 at 2.68 Å)"}, "lowest_mixture_of_other_formulas": [{"formula": "In2Se3", "space_group": "I4_1/amd", "share_of_atoms": 0.882, "formation_energy_eV_per_atom": -0.674, "structure_is_by_analogy": true}, {"formula": "InSe", "space_group": "R3m", "share_of_atoms": 0.118, "formation_energy_eV_per_atom": -0.654, "structure_is_from": "the Materials Project"}], "energy_above_that_mixture_meV_per_atom": 10}, "notes_on_the_results": {"notes": ["Through its 3 Se, In1 shares corners with 6 In (In–Se–In 105 to 106°). Through its 4 Se, In2 shares an edge with 1 In, and corners with 5 In (In–Se–In 94 to 105°). Through its 4 Se, In3 shares corners with 7 In (In–Se–In 94 to 106°).", "The relaxed crystal is itself among the listed phases, one built by analogy with a form of In₇Te₁₀.", "No moments survive from a start with parallel spins.", "The band gap is indirect, from the zone-boundary point k = (0.5, 0, 0.5) to Γ. The least direct gap lies at Γ. Here k is in the reciprocal axes of the conventional cell."]}, "run_times": {"relaxation_and_ground_state": ["The learned potential PET-MAD, first guess at the structure, which DFT may not use (34 atoms): 17 s on 4 vCPUs (AMD EPYC).", "r²SCAN+rVV10 single point, 2 runs (34 atoms): 37 s (54 k-points) and 41 s (3×3×3 k-mesh, spin-polarised) on 16 vCPUs (AMD EPYC).", "r²SCAN+rVV10 relaxation (34 atoms, 3×3×3 k-mesh, 7 steps): 44 s on 16 vCPUs (AMD EPYC).", "r²SCAN+rVV10 single point with band energies, 2 runs (34 atoms, 3×3×3 k-mesh): 38 s (bands at 19 k-points) and 48 s (bands at 25 k-points) on 16 vCPUs (AMD EPYC).", "Together these used 57 vCPU-minutes."]}}